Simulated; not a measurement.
{"formula": "CaMgGe2O6", "space_group": "C2/c", "property": "surface energy and band edges", "of": {"face": "(0 0 1)", "termination": "2 O, with O at 0.33 Å beneath it as cut"}, "method": {"name": "r²SCAN on a slab, with HSE06 for the band edges that are marked so", "program": "dft", "known_error": "In our tests on ten faces, ionisation energies were on average 0.4 eV off in HSE06 and 0.8 in r²SCAN, and up to 1.1 and 1.7 too low (MgO), and seven faces' affinities 0.3 and 0.4 eV off on average, and up to 0.9 and 1.2; the surface energy is untested."}, "notes": ["The cut parts groups that share a corner in the crystal, and leaves the bridging O on only one of them. Such a face may bond again in a way that wasn't found, and lie much lower.", "The band edges are the crystal's own, and leave out the face's states in the gap.", "The cut breaks 4.2 Ca–O (2.29 Å), 4.2 Ge–O (1.82 Å) and 4.2 Mg–O (1.98 Å) bonds per nm², for the two new faces together.", "The slab is bare and stoichiometric. A learned potential (PET-OMat) chose its cut and starting positions, from which r²SCAN relaxed it, with its middle held. A reconstruction may have been missed.", "The remaining notes are on the crystal's structure and ground state.", "A crystal with this formula and space group has been made, but this one began from another, predicted structure, and needn't have the same arrangement of atoms.", "The gap in r²SCAN is typically 20 to 30% too narrow, by our tests."], "caution": "Some of these results are doubtful; see the notes after them.", "values": {"surface_energy_J_per_m2": 1.24, "ionisation_energy_eV": 6.49, "electron_affinity_eV": 3.06, "ionisation_energy_hse06_eV": 7.29, "electron_affinity_hse06_eV": 2.72, "gap_at_face_eV": 2.75, "filled_surface_states_above_valence_top_eV": 0.38, "empty_surface_states_below_conduction_bottom_eV": 0.31, "tensile_surface_stress_averaged_over_directions_N_per_m": 1.2, "outer_atoms_move_out_from_slab_middle_A": {"O": {"least": -0.23, "greatest": -0.05}}}, "structure": {"cell": {"a": 9.822, "b": 9.624, "c": 5.257, "beta": 99.75}, "sites": [["Ca", "4e", 0, 0.0988, 0.25], ["Mg", "4e", 0, 0.7221, 0.25], ["Ge", "8f", 0.1973, 0.4098, 0.2764], ["O", "8f", 0.1113, 0.2781, 0.1023], ["O", "8f", 0.1238, 0.1036, 0.6614], ["O", "8f", 0.1467, 0.4329, 0.5918]], "relaxed_in": "r²SCAN", "starting_structure": "a calculated one from the Alexandria database", "slab": {"atoms": 60, "thickness_A": 15.5, "surface_cell": {"a": 6.88, "b": 6.88, "gamma": 91.2}}}, "ground_state": {"method": "r²SCAN", "program": "dft", "energy_above_hull_meV_per_atom": 70, "magnetic_order": "none"}, "notes_on_the_results": {"notes": ["The surface energy isn't converged with thickness: a thinner slab gives 1.33 J/m².", "The gap at the face isn't converged with thickness: a thinner slab's is at most 2.34 eV.", "The remaining notes are on the crystal's structure and ground state.", "The crystal lies 70 meV per atom above another structure of this formula, one from OQMD in space group C2/c too but with its atoms arranged differently."]}, "run_times": {"this_property": ["The learned potential PET-OMat, first guess at the structure, which DFT may not use (20 atoms): 13 s on 4 vCPUs (AMD EPYC).", "The learned potential PET-OMat, screening and relaxations of candidate slabs, 4 runs: from 4.2 min (at most 128 atoms, 1 face) to 21 min (at most 128 atoms, 12 faces) on 16 vCPUs (AMD EPYC), summing to 37 min.", "r²SCAN relaxation in a fixed cell, 6 runs (cell with vacuum): from 20 s (40 atoms, 12 k-points, 5 steps) to 53 s (100 atoms, 8 k-points, 4 steps) on 16 vCPUs (Intel Xeon), summing to 3.5 min.", "r²SCAN single point, 7 runs (cell with vacuum): from 12 s (60 atoms, 6 k-points) to 42 s (100 atoms, 12 k-points) on 16 vCPUs, summing to 2.5 min.", "r²SCAN single point, 5 runs: from 13 s (20 atoms, 45 k-points) to 30 s (40 atoms, 4 k-points, cell with vacuum) on 4 vCPUs (Intel Xeon), summing to 1.9 min.", "r²SCAN single point with band energies, 3 runs (cell with vacuum): from 42 s (60 atoms, 9 k-points, bands at 20 k-points) to 2.6 min (100 atoms, 12 k-points, bands at 22 k-points) on 16 vCPUs, summing to 4.4 min.", "r²SCAN single point with band energies, 2 runs (20 atoms, bands at 1 k-point): 11 s (24 k-points) and 13 s (36 k-points) on 4 vCPUs (Intel Xeon).", "HSE06 single point, 4 runs: from 14 s (20 atoms, 24 k-points) to 3.7 min (60 atoms, 6 k-points, cell with vacuum) on 16 vCPUs (Intel Xeon), summing to 5.2 min.", "Together these used 14 vCPU-hours.", "These runs were for 3 cuts of its faces together."]}}